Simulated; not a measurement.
{"step": "Ir(acac)(CO)2* → Ir(CH3C(O)CC(CH3)O)(CO)2* + H*", "covered_by": "CH3*, 10 in the cell, or 6.2 a nm²", "abbreviations": {"acac": "acetylacetonate, C5H7O2"}, "face": "Ir(111)", "about": "Part of a network of reactions for the thermal atomic layer deposition of Ir on itself. The slab was cut from the crystal at rev-vdW-DF2's lattice (a = 3.859 Å), and is 11.1 Å thick, with its lowest 67% of atoms held. In rev-vdW-DF2's tests of this slab with Cl, CO and an adatom, a finer k-mesh than the energies' moved an energy of adsorption by up to 0.02 eV (1.0%), a wider cell (where the site was the same) by 0.05 eV (2.3%), and more held layers by 0.06 eV (2.9%), where the percentages are of those energies' mean size.", "method": "Plane-wave PAW DFT in our DFT code. rev-vdW-DF2 made the structures and vibrations, from starts that learned potentials proposed, and r²SCAN+rVV10, optB88-vdW and RPBE are single points on those structures. optB88-vdW is close kin to rev-vdW-DF2, so their agreement shows little. RPBE has no dispersion, so it binds large fragments too weakly, to the slab and to each other. A star marks what is adsorbed. Energies are electronic, with no zero-point energy unless they say so. PET-MAD ran with D3 dispersion. The slab is Ir150, with its lowest 100 atoms held, in a cell of 1.61 nm² by 30 Å, with a dipole correction. Its k-mesh is 2×2 shifted for structures and 3×3 shifted for energies, which are extrapolated from a Gaussian smearing of 0.2 eV. Each energy had a search for lower electronic states. rev-vdW-DF2's also tested for a magnet, and the other methods have spin only where it found one. In a bond or a structure the slab's atoms are marked (s) and the layer's (l), and z is from the slab's highest atom under the layer alone. Atoms count as bonded within 1.22 times the sum of their covalent radii plus 0.1 Å, and hollows of different stacking aren't told apart. Wavenumbers are with the slab held still, so by the reduced mass the stretch of a bond to one of its atoms is too low, by up to about half where that atom is much the lighter. The layer is held still too, so the stretch of a heavy atom's bond to one of its light atoms can be several times too low. The layer's copies are spectators, and whatever the equation names is added to them. Every structure has that same count, which stay whole on the slab but are arranged anew, and its energy is taken against the layer alone, as its own search arranged it, which needn't be the lowest way. What is added can squeeze the spectators into the rest of a small cell, which can cost more than on a wide face at this coverage. Only a metal atom that is added, bare or in a complex, may bond to spectators, and not if one of its ligands is their like. Any other bond to one counts as another species, and so as another step. Whether such a layer would form, or last at a process's temperature, isn't tested here. Each reactant and product is at its lowest found, in a cell of its own with the whole layer. But Ir(acac)(CO)2* was sought by landing the free molecule, so a lower form may lie behind a barrier. A path may pass through such a form, and the values still count from the given one.", "the_layer_alone_in_rev-vdW-DF2": {"copies_by_their_bonds": {"C to 1 Ir": 10}}, "search": "The learned potential PET-MAD began 18 scans and 40 guesses with the bonds half made, tried tops in 64 further arrangements of the spectators, and refined the lowest. DFT tried 2 of its lowest paths, and a lower one may exist. Moves between sites, of the spectators too, are taken to be faster than the step.", "known_errors": ["Against 15 barriers of small molecules on Ru, Rh, Ir and NiAl, derived from measurements (three are those of functionals that match molecular beams, one of them RPBE), the mean absolute error was 0.41 eV (46% of the mean size) in rev-vdW-DF2, 0.50 (55%) in r²SCAN+rVV10, 0.35 (39%) in optB88-vdW and 0.16 (18%) in RPBE. On average rev-vdW-DF2 put the 7 from the gas 0.56 eV (77%) too low, the 5 splittings on the surface 0.29 eV (31%) too low and the 3 recombinations 0.28 eV (22%) too high. In rev-vdW-DF2, 29 differences between them of over 0.2 eV (0.87 on average) were 58% off, and 86% had the right sign. So rev-vdW-DF2 missed our pass mark (0.2 eV and 25%, with differences under 50% off and 85% right in sign). RPBE met it. Trends between faces are barely tested. No measured case had a halogen, a precursor or a large ligand, or was on Mo or a silicide.", "In all 26 whole reactions that were checked against tabulated enthalpies (of metal halides, carbonyls and RuO₄), all four methods put the way from the gaseous precursor to the film too far uphill, by a mean 1.6 to 1.9 eV a molecule (47% to 57% of the mean size). Their spread doesn't show this error, and how it's shared among the steps is unknown.", "That check is of clean faces. Among spectators only two values were checked, water's binding among O on Ru and CO's barrier to burning among O on Rh (with 0.44 of a layer, against the measured 0.5), and the mean absolute error was 0.18 eV (20% of the mean size) in rev-vdW-DF2, 0.33 (37%) in r²SCAN+rVV10, 0.18 (21%) in optB88-vdW and 0.27 (30%) in RPBE. These are too few for a pass.", "A lower arrangement may exist. A fragment that is no step's reactant has seldom had such a start.", "Of 161 random states and tops on covered faces, a search twice as long from another seed found one lower by over 0.1 eV for 29 (18%), by 1.12 eV at most, and only a higher one for 25. It found one for 1 of the 2 that had none.", "In 14 random cases with no spin in the narrower cells, VASP's r²SCAN+rVV10 gave the saddles' heights over their two ends within 0.008 eV of this program's on average (1.0% of their mean size), and 0.04 eV at worst."], "outcome": "The top is a saddle that was converged on DFT's forces, with a negative curvature along its mode. DFT relaxations from its two sides gave the structures before and after it. Those could stop at 0.05 eV/Å, so either may be a shelf and no true minimum.", "top_above_the_reactants_eV": {"covered": {"rev-vdW-DF2": 1.86, "r²SCAN+rVV10": 1.76, "optB88-vdW": 2.13, "RPBE": 3.05, "range": "1.29 eV, 59% of their mean size (0.37 eV without RPBE)"}, "clean": {"rev-vdW-DF2": 1.02, "r²SCAN+rVV10": 0.99, "optB88-vdW": 1.22, "RPBE": 1.53}}, "top_above_the_free_molecule_eV": {"covered": {"rev-vdW-DF2": 0.16, "r²SCAN+rVV10": -0.6, "optB88-vdW": 0.44, "RPBE": 4.19, "range": "4.79 eV, 355% of their mean size (1.04 eV without RPBE)", "signs": "differ"}, "clean": {"rev-vdW-DF2": -1.97, "r²SCAN+rVV10": -2.58, "optB88-vdW": -1.78, "RPBE": 0.57}}, "rise_of_the_top_from_the_clean_face_eV": {"rev-vdW-DF2": 2.12, "r²SCAN+rVV10": 1.98, "optB88-vdW": 2.22, "RPBE": 3.62, "range": "1.64 eV, 66% of their mean size (0.24 eV without RPBE)", "signs": "agree"}, "entrance": {"about": "A rough estimate of what it costs to get through the layer. PET-MAD pressed the molecule through the layer onto the slab and lifted it off in several ways, and DFT relaxed only the highest point of the lowest one or two, with the height of its centre held and springs that keep its bonds from stretching far, which can raise it. A point whose layer then moved by over 0.8 Å is passed over, so the easiest way in may be lower. It lay 2.0 Å from the slab. That is no saddle, it includes any rearranging of the layer, and the factor has no entropy. In rev-vdW-DF2 it takes 3.2 eV/Å to hold it there, so it's on a steep slope, and the top lies elsewhere.", "above_the_free_molecule_eV": {"rev-vdW-DF2": 0.15, "r²SCAN+rVV10": 0.01, "optB88-vdW": -0.18, "RPBE": 2.26, "range": "2.44 eV, 375% of their mean size (0.33 eV without RPBE)", "signs": "differ"}, "°C": [200, 300, 400], "log10_Boltzmann_factor": {"rev-vdW-DF2": [-1.6, -1.3, -1.1], "r²SCAN+rVV10": [-0.1, -0.1, -0.1], "optB88-vdW": [0.0, 0.0, 0.0], "RPBE": [-24.1, -19.9, -16.9], "range": [24.1, 19.9, 16.9], "range_without_RPBE": [1.6, 1.3, 1.1]}}, "rates": {"about": "By transition-state theory, at kT/h over the highest in free energy of the top and the two sides, with no tunnelling, diffusion or count of equivalent paths. Where two fragments meet, a constant is per site, and is to be multiplied by both coverages. The adsorbate's atoms vibrate harmonically on a rigid slab, with imaginary modes and those under 50 cm⁻¹ raised to that, which understates the entropy of what is loosely bound. They leave out the layer's own vibrations and the entropy of its arrangements. The products apart have no energy here, so no rise to them is counted.", "°C": [200, 300, 400], "forward": {"rev-vdW-DF2_zero_point_change_to_the_top_eV": -0.19, "rev-vdW-DF2_prefactor_over_the_top_at_300_°C_per_s": "5.3e+11", "log10_rate_constant_per_s": {"rev-vdW-DF2": [-6.1, -2.9, -0.7], "r²SCAN+rVV10": [-5.1, -2.1, 0.0], "optB88-vdW": [-9.0, -5.3, -2.7], "RPBE": [-18.8, -13.5, -9.7], "range": [13.7, 11.4, 9.7], "range_without_RPBE": [3.9, 3.2, 2.7]}}, "from_the_gas": {"about": "Of an ideal gas that is trapped at every collision, and then either leaves or takes this step, on 15 sites a nm². It assumes a free way to where the path begins, which may be a ready hole in the layer, so the real chance may be orders of magnitude lower, as by the entrance's factor.", "collisions_per_site_and_s_at_10_Pa": [4300.0, 3900.0, 3600.0], "log10_chance_per_collision_if_the_way_in_is_free": {"rev-vdW-DF2": [-8.3, -8.2, -8.1], "r²SCAN+rVV10": [-0.5, -1.6, -2.5], "optB88-vdW": [-11.4, -10.7, -10.2], "RPBE": [-51.3, -43.7, -38.3], "range": [50.8, 42.1, 35.8], "range_without_RPBE": [10.9, 9.1, 7.7]}}}, "in_rev-vdW-DF2": {"apart": {"Ir(acac)(CO)2*": "Ir to 3 Ir; C to 1 Ir (×2)"}, "along_the_path": {"before": {"eV_against_the_top_on_the_structures_mesh": -0.27, "parting_C8–H9_Å": 1.13, "bonded": "Ir to 3 Ir; C to 1 Ir (×3)"}, "top": {"eV_against_the_top_on_the_structures_mesh": 0.0, "parting_C8–H9_Å": 1.5, "bonded": "Ir to 3 Ir; C to 1 Ir (×2); C to 2 Ir; H to 1 Ir"}, "after": {"eV_against_the_top_on_the_structures_mesh": -0.39, "parting_C8–H9_Å": 2.7, "bonded": "Ir to 3 Ir; C to 1 Ir (×2); C to 2 Ir; H to 2 Ir"}}, "at_the_top": {"bonds_to_the_slab_Å": {"Ir1–Ir(s)": [2.61, 2.67, 2.7], "C6–Ir(s)": [2.19], "C8–Ir(s)": [2.14, 2.17], "H9–Ir(s)": [1.64], "C16–Ir(s)": [1.99]}, "own_bonds_Å": {"C2–C6": 1.52, "Ir1–O7": 2.06, "C6–O7": 1.35, "C6–C8": 1.57, "C8–C10": 1.5, "C10–C11": 1.5, "Ir1–O15": 2.25, "C10–O15": 1.25, "Ir1–C16": 2.04, "C16–O17": 1.19, "Ir1–C18": 1.88, "C18–O19": 1.16}, "bader_charge_e": -0.35, "bader_charges_e": {"Ir1": 0.75, "C2": 0.02, "C6": 0.53, "O7": -1.0, "C8": -0.22, "C10": 0.85, "C11": 0.01, "O15": -1.04, "C16": 0.79, "O17": -1.11, "C18": 0.99, "O19": -1.09}, "work_function_eV": {"the_layer_alone": 4.96, "with_it": 4.84}, "wavenumbers_cm-1": "677i 73 93 100 109 118 128 137 168 185 199 209 222 240 252 260 275 291 355 380 423 442 454 486 488 508 543 553 562 582 622 670 725 867 916 978 985 1006 1070 1147 1174 1331 1336 1390 1403 1415 1421 1495 1752 1994 2045 2910 2952 2980 3007 3031 3069", "to_the_nearest_spectators_Å": ["O7–H(l) 2.09", "H12–H(l) 2.12", "O17–H(l) 2.33"], "structure_Å": "Ir1 0.00 0.00 2.12; C2 -3.95 -1.33 2.84; H3 -3.89 -2.42 2.91; H4 -3.92 -0.93 3.87; H5 -4.91 -1.06 2.37; C6 -2.76 -0.81 2.05; O7 -1.61 -1.17 2.66; C8 -2.74 0.72 1.70; H9 -4.21 1.05 1.65; C10 -2.44 1.38 3.01; C11 -3.47 1.87 3.98; H12 -4.50 1.69 3.65; H13 -3.34 2.95 4.14; H14 -3.28 1.38 4.94; O15 -1.27 1.31 3.45; C16 1.48 1.40 2.03; O17 2.06 2.04 2.84; C18 0.89 -0.76 3.59; O19 1.36 -1.15 4.57; Ir(s) -1.39 1.00 0.06; Ir(s) 0.07 -1.34 -0.11; Ir(s) 1.41 1.05 0.07; Ir(s) -2.73 -1.38 -0.06; Ir(s) -4.08 1.05 0.02; H(l) -1.27 -3.23 2.56; H(l) -6.16 0.90 2.59; H(l) 4.02 3.17 2.31"}}, "notes": ["In RPBE the reactant lies above the free molecule at this structure, so barriers and rates from that state mean little there."], "run_times": ["a search for a fragment's layers with the learned potential PET-MAD (250 atoms): 11,348 s on 16 vCPUs (AMD EPYC).", "anneals by molecular dynamics, and relaxations with a learned potential, and not DFT (190 atoms): 142 s on one shared H100.", "relaxations with a learned potential, and not DFT (190 atoms): 3 s on one shared H100.", "rev-vdW-DF2 relaxation of a slab in our DFT code, 4 runs (190 atoms): 348 to 913 s each on 16 vCPUs (AMD EPYC, Intel Xeon).", "a run of our DFT code that needed more memory, 2 runs (190 atoms): 370 to 576 s each on 16 vCPUs (AMD EPYC).", "rev-vdW-DF2 single point on a slab in our DFT code, with a search for lower electronic states, 3 runs (190 to 209 atoms): 884 to 1,709 s each on 32 vCPUs (AMD EPYC, Intel Xeon).", "a search for a fragment's poses with the learned potential PET-MAD (169 atoms): 3,458 s on 16 vCPUs (AMD EPYC).", "a search for a step's saddles with the learned potential PET-MAD, 2 runs (169 to 209 atoms): 1,026 to 4,538 s each on 16 vCPUs (AMD EPYC, Intel Xeon).", "a search for a fragment's poses among spectators with the learned potential PET-MAD (209 atoms): 2,350 s on 16 vCPUs (Intel Xeon).", "rev-vdW-DF2 search for a saddle and its ends in our DFT code, with the learned potential PET-MAD choosing the steps (209 atoms): 2,638 s on 16 vCPUs (AMD EPYC).", "r²SCAN+rVV10 single point on a slab in our DFT code, with a search for lower electronic states (190 atoms): 597 s on 16 vCPUs (AMD EPYC).", "optB88-vdW single point on a slab in our DFT code, with a search for lower electronic states (190 atoms): 308 s on 16 vCPUs (Intel Xeon).", "RPBE single point on a slab in our DFT code, with a search for lower electronic states (190 atoms): 218 s on 16 vCPUs (AMD EPYC).", "rev-vdW-DF2 single point on a slab in our DFT code, with a search for lower electronic states (190 atoms): 106 s on 16 vCPUs (Intel Xeon).", "r²SCAN+rVV10 single point on a slab in our DFT code, with a search for lower electronic states (209 atoms): 366 s on 32 vCPUs (AMD EPYC).", "optB88-vdW single point on a slab in our DFT code, with a search for lower electronic states (209 atoms): 198 s on 32 vCPUs (AMD EPYC).", "RPBE single point on a slab in our DFT code, with a search for lower electronic states (209 atoms): 150 s on 32 vCPUs (AMD EPYC).", "rev-vdW-DF2 force constants of an adsorbate by finite differences in our DFT code, 4 runs (209 atoms): 2,077 to 4,654 s each on 16 vCPUs (AMD EPYC, Intel Xeon)."]}